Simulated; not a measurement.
{"formula": "Pd5ZnSe", "space_group": "P4/mmm", "property": "surface energy and work function", "of": {"face": "(1 0 0)", "terminations": ["Pd3Se, with Pd2Zn at 1.98 Å beneath it as cut", "Pd2Zn, with Pd3Se at 1.98 Å beneath it as cut"]}, "method": {"name": "r²SCAN on a slab", "program": "dft", "known_error": "In our r²SCAN tests, work functions were 0.2 eV too low on average and up to 0.7 (37 faces of 16 crystals), and five elements' mean surface energies within 21% of measurement; compounds' are untested."}, "notes": ["The surface stress is rough: in our test on one face of a metal, it went from 0.8 to 1.9 N/m with the mesh and the thickness.", "The cut breaks 21.7 Pd–Pd (2.74 to 2.80 Å), 14.5 Pd–Zn (2.74 to 2.80 Å) and 7.2 Pd–Se (2.55 Å) bonds per nm², for the two new faces together.", "The slab's two sides differ, so its energy and stress are their means, and any pair of numbers is in the order of the terminations.", "The slab is bare and stoichiometric. A learned potential (PET-OMat) chose its cut and starting positions, from which r²SCAN relaxed it, with its middle held. A reconstruction may have been missed, and no other thickness was tried."], "structure": {"cell": {"a": 3.955, "c": 6.997}, "sites": [["Pd", "1a", 0, 0, 0], ["Pd", "4i", 0, 0.5, 0.2708], ["Zn", "1c", 0.5, 0.5, 0], ["Se", "1b", 0, 0, 0.5]], "relaxed_in": "r²SCAN", "starting_structure": "a calculated one from the Materials Project", "slab": {"atoms": 28, "thickness_A": 15.8, "surface_cell": {"a": 3.96, "b": 7.0, "gamma": 90.0}}}, "values": {"mean_surface_energy_J_per_m2": 1.26, "work_function_eV": [4.88, 4.67], "mean_tensile_surface_stress_averaged_over_directions_N_per_m": 1.3, "outer_atoms_move_out_from_slab_middle_A": [{"Pd": -0.1, "Se": 0.08}, {"Pd": 0.03, "Zn": -0.18}]}, "ground_state": {"method": "r²SCAN", "program": "dft", "energy_above_hull_meV_per_atom": 0, "magnetic_order": "none"}, "notes_on_the_results": {"notes": ["Another cut of this face gives 1.24 J/m²."]}, "run_times": {"this_property": ["The learned potential PET-OMat, first guess at the structure, which DFT may not use (7 atoms): 13 s on 4 vCPUs (AMD EPYC).", "The learned potential PET-OMat, screening and relaxations of candidate slabs, 3 runs (at most 112 atoms): from 46 s (1 face) to 3.0 min (13 faces) on 16 vCPUs, summing to 4.6 min.", "r²SCAN relaxation in a fixed cell, 5 runs (cell with vacuum): from 23 s (28 atoms, 49 k-points, 4 steps) to 1.9 min (56 atoms, 30 k-points, 5 steps) on 16 vCPUs (AMD EPYC), summing to 5.7 min.", "r²SCAN single point, 8 runs: from 23 s (28 atoms, 100 k-points, cell with vacuum) to 1.9 min (56 atoms, 56 k-points, cell with vacuum) on 16 vCPUs (AMD EPYC), summing to 7.3 min.", "r²SCAN single point, 2 runs (7 atoms): 31 s (1,904 k-points) and 45 s (1,862 k-points) on 4 vCPUs (AMD EPYC).", "Together these used 4.8 vCPU-hours.", "These runs were for 5 cuts of its faces together."]}}